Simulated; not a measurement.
{"formula": "MnNiPd2", "space_group": "P4/mmm", "property": "Bader charges", "method": {"name": "r²SCAN, with Bader's analysis of the density", "program": "our DFT code", "known_error": "In our tests on over 100 crystals, our DFT code's and VASP's mean charges of an element differed by 0.01 e in the median, and by about 0.3 e at most, in perchlorates, where our DFT code's match a calculation with all the electrons."}, "notes": ["A Bader charge is not an oxidation state: in a salt it's usually smaller, and in an alloy it also counts how the atoms share the space.", "Our own script averages the atoms' charges, and gives any maximum of the density on a bond between two like atoms of a non-metal or metalloid to those atoms.", "Electrons between the atoms, as in an electride, count as an atom's unless the density has a maximum there.", "The remaining notes are on the crystal's structure and ground state.", "r²SCAN can give a metal moments that are too large, or that the real one lacks, and can choose the wrong order."], "structure": {"cell": {"a": 3.865, "c": 3.672}, "sites": [["Mn", "1a", 0, 0, 0], ["Ni", "1c", 0.5, 0.5, 0], ["Pd", "2e", 0, 0.5, 0.5]], "relaxed_in": "r²SCAN", "starting_structure": "a calculated one from the Alexandria database"}, "values": {"mean_charges_e": {"Mn": 0.89, "Ni": 0.08, "Pd": -0.49}, "mean_basin_volumes_Å3": {"Mn": 10.5, "Ni": 11.9, "Pd": 16.2}}, "ground_state": {"method": "r²SCAN", "program": "our DFT code", "energy_above_hull_meV_per_atom": 65, "magnetic_order": "ferromagnetic"}, "run_times": {"this_property": ["Our DFT code, r²SCAN single point with Bader charges (4 atoms, 3,744 k-points, spin-polarised): 80 s on 4 vCPUs (AMD EPYC)."]}}